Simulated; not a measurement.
{"molecule": "Si(NH2)(NMe2)3", "what": "The cross section and rate for the ionisation of aminotris(dimethylamino)silane by electrons, with its polarisability, in the gas", "formula": "C6H20N4Si", "ligands": {"NH2": "amido", "NMe2": "dimethylamido"}, "about": "Each species is calculated as one molecule in vacuum, in its lowest form found. Molecules are chosen to fill series, and some have never been made.", "series": ["The ions of Si(NMe2)3X, in the gas", "The ions of Si(NH2)X3, in the gas", "The ions of Si(NH2)₄₋ₙ(NMe2)ₙ, in the gas", "The ions of Si(NH2)(NMe2)ₙ, in the gas"], "method": {"structure": "The lowest form found of the neutral, a singlet, from starts that the learned potential OrbMol-v2 proposed. It was relaxed in ωB97X-D3(BJ), in PySCF.", "cross_section": "The binary-encounter-Bethe (BEB) model of Kim and Rudd (Phys. Rev. A 50, 3954), a formula with no fitted constant, on the binding and kinetic energies of Hartree–Fock orbitals from PySCF 2.15.1. Those are in def2-TZVP. The level with the largest share (89%) of the orbital that ωB97X-D3(BJ)'s ion lacks is moved to ωB97M-V's vertical ionisation energy, as is any that lies above that, and the others keep Hartree–Fock's energies, which are often too deep. The rates depend strongly on those levels, so they're rougher than the peak. It's the total over all the ions that a collision gives, but leaves out excitation followed by autoionisation. Orbitals of like energies are listed together. Atoms beyond Ne have that basis uncontracted, and SBKJC core potentials, after Huo and Kim (Chem. Phys. Lett. 319, 576). Ionisation from those cores is left out.", "on_G₀W₀'s_levels": "The same sum, on ωB97X-D3(BJ)'s orbitals in that basis, with their binding energies from PySCF's G₀W₀ (density-fitted, by analytic continuation), and with no level moved. Each estimates a band of the photoelectron spectrum, without spin–orbit coupling, though beyond about 20 eV a real band often breaks up into satellites. Levels that DFT puts deeper than 40 eV only keep DFT's energies, and are marked so. A level's make-up is Löwdin's, in the free atoms' orbitals.", "dipole_and_polarisability": "ωB97M-V without its VV10 term, in PySCF, with all electrons in x2c-TZVPPall and diffuse functions. The polarisability is the electronic part alone, from the dipole in small static fields."}, "checks_against_measurements": ["On 13 measured peak cross sections of main-group molecules (etchants, CO2 and halides of Si, Ga, Ge and Sn), BEB on Hartree–Fock's levels is off by a mean of 1.54 Å² (20.6%), and it misses the limits that were set beforehand (20% in values, 50% in their differences, and 85% of those with the right sign). Its mean signed error is -9.8%, and its largest is 3.71 Å². Its differences between related molecules are 38% off, and 10 of the 11 that are clearly not zero have the right sign. On those 13, BEB on G₀W₀'s levels is off by 22.7%, and misses the limits too. On 7 more (alcohols, oxides of nitrogen and C2H2), which are too few to judge, the two are off by 12.5% and 20.6%, or 16.1% and 19.5% with a rough value for SiMe4.", "The rates, and the cross sections away from the peak, aren't checked.", "On 240 measured photoelectron bands up to 20 eV, of 50 small closed-shell molecules with no metal (matched in order), G₀W₀ is off by a mean of 0.24 eV (1.6%) and at most 1.0 eV, which passes the limit of 3% that was set beforehand. On 58 measured first bands of closed shells, many with heavy atoms, G₀W₀ is off by a mean of 0.15 eV (1.3%) and at most 0.5 eV, which passes the limit of 3% that was set beforehand. Radicals' aren't checked.", "On 16 measured polarisabilities (of hydrides, halides, three metallocenes and OsO4), ωB97M-V is off by a mean of 0.31 Å³ (3.6%), which passes the limit of 6% that was set beforehand, as do its trends. It had no case like this one, so this counts as unchecked."], "vertical_ionisation_energy_eV": {"ωB97M-V": 7.91, "PBE0-D3(BJ)": 7.42, "r²SCAN-D4": 7.08, "B2GP-PLYP-D3(BJ)": 7.93}, "Hartree–Fock_orbitals_[binding_eV,kinetic_eV,electrons]": [[9.2, 42.9, 2, "moved to the ionisation energy"], [9.5, 41.5, 4], [10.9, 41.3, 2], [13.0, 37.2, 4], [13.7, 33.8, 8], [14.4, 27.4, 6], [15.7, 34.0, 4], [16.0, 32.1, 4], [16.4, 29.6, 4], [17.0, 29.5, 4], [17.4, 28.6, 2], [17.9, 30.3, 2], [18.9, 31.7, 2], [22.5, 38.8, 4], [23.6, 33.9, 2], [25.6, 36.8, 6], [30.3, 48.7, 2], [32.0, 47.3, 4], [32.8, 43.5, 2], [305.8, 436.0, 12], [422.2, 601.8, 8]], "BEB_cross_section_Å²": {"8 eV": 0.0164, "10 eV": 0.525, "12 eV": 1.51, "15 eV": 3.61, "20 eV": 9.39, "30 eV": 18.5, "50 eV": 26.5, "70 eV": 28.4, "100 eV": 27.8, "200 eV": 22.2, "500 eV": 13.1, "1000 eV": 7.92}, "its_peak": {"eV": 76, "Å²": 28.4}, "BEB_rate_coefficient_for_Maxwellian_electrons_m³_per_s": {"kT = 2 eV": {"value": 8.3e-16, "with_the_methods'_highest_and_lowest_ionisation_energies": [8.3e-16, 1.1e-15]}, "kT = 3 eV": {"value": 5.8e-15, "with_the_methods'_highest_and_lowest_ionisation_energies": [5.8e-15, 6.9e-15]}, "kT = 5 eV": {"value": 3.6e-14, "with_the_methods'_highest_and_lowest_ionisation_energies": [3.6e-14, 3.9e-14]}, "kT = 10 eV": {"value": 1.9e-13, "with_the_methods'_highest_and_lowest_ionisation_energies": [1.9e-13, 1.9e-13]}}, "on_G₀W₀'s_levels": {"G₀W₀_levels_[binding_eV,kinetic_eV,electrons,make-up]": [[8.1, 44.1, 2, "75% N 2p"], [8.5, 42.4, 4, "70% N 2p"], [9.8, 42.1, 2, "90% N 2p"], [12.1, 38.3, 4, "36% N 2p, 30% C 2p"], [12.8, 34.3, 8, "48% C 2p, 31% H 1s"], [13.6, 28.1, 6, "58% C 2p, 38% H 1s"], [14.4, 34.2, 2, "35% N 2p, 35% C 2p"], [14.8, 32.9, 6, "50% C 2p, 25% N 2p"], [15.2, 30.6, 4, "47% C 2p, 25% N 2p"], [15.6, 29.3, 2, "37% C 2p, 33% N 2p"], [15.8, 30.8, 2, "38% N 2p, 31% C 2p"], [16.0, 28.9, 2, "41% C 2p, 30% N 2p"], [16.6, 30.8, 2, "48% N 2p, 24% H 1s"], [17.3, 32.6, 2, "35% N 2p, 29% C 2p"], [20.0, 40.0, 4, "32% H 1s, 24% C 2s"], [20.9, 34.0, 2, "24% H 1s, 23% N 2p"], [22.7, 38.0, 6, "47% C 2s, 31% H 1s"], [26.2, 49.3, 2, "59% N 2s, 25% H 1s"], [27.2, 48.0, 4, "44% N 2s, 25% C 2s"], [27.8, 43.7, 2, "46% N 2s, 21% C 2s"], [279.8, 435.5, 12, "99% C 1s", "DFT's"], [391.2, 601.3, 8, "100% N 1s", "DFT's"]], "BEB_cross_section_Å²": {"10 eV": 0.845, "12 eV": 2.08, "15 eV": 5.03, "20 eV": 12.1, "30 eV": 22.3, "50 eV": 30.7, "70 eV": 32.4, "100 eV": 31.4, "200 eV": 24.8, "500 eV": 14.4, "1000 eV": 8.73}, "its_peak": {"eV": 73, "Å²": 32.4}, "BEB_rate_coefficient_for_Maxwellian_electrons_m³_per_s": {"kT = 2 eV": 1.2e-15, "kT = 3 eV": 7.9e-15, "kT = 5 eV": 4.6e-14, "kT = 10 eV": 2.3e-13}, "agreement": "Its first level, at 8.15 eV, is 3% above ωB97M-V's vertical ionisation energy. Its peak is 14% above that on Hartree–Fock's levels, and its rate at kT = 3 eV is 36% above theirs."}, "in_ωB97M-V": {"dipole_moment_D": 0.55, "mean_polarisability_Å³": 20.0}, "atoms_in_ωB97X-D3(BJ)_Å": "Si 0.000 0.000 0.000; N 1.670 0.315 0.280; H 2.207 -0.223 0.941; H 2.029 1.252 0.186; C -0.507 0.388 -2.697; N -0.564 0.907 -1.348; C -0.647 2.352 -1.289; H -0.491 -0.711 -2.682; H -1.394 0.703 -3.277; H 0.391 0.735 -3.249; H -0.689 2.688 -0.242; H -1.557 2.721 -1.799; H 0.222 2.843 -1.774; C 0.893 -2.447 -1.016; N -0.086 -1.697 -0.255; C -1.316 -2.426 -0.032; H 1.790 -1.836 -1.187; H 0.499 -2.765 -2.002; H 1.197 -3.364 -0.476; H -1.842 -2.663 -0.979; H -2.000 -1.840 0.598; H -1.119 -3.384 0.485; C -0.592 0.258 2.684; N -0.998 0.490 1.314; C -2.404 0.806 1.182; H 0.492 0.084 2.740; H -1.102 -0.620 3.130; H -0.822 1.134 3.320; H -2.651 1.752 1.701; H -3.051 0.018 1.618; H -2.669 0.916 0.121", "run_times": ["ωB97X-D3(BJ) relaxations of a neutral species, with its vibrations, and its single points in four functionals and with spin–orbit coupling, and its ions at that structure, its Hartree–Fock orbitals and its dipole in small fields, in PySCF (31 atoms): 1,392 s on 16 vCPUs (Intel Xeon).", "ωB97X-D3(BJ) single points of a neutral and its cation, with the neutral's Hartree–Fock orbitals and G0W0 levels, in PySCF (31 atoms): 270 s on 16 vCPUs (Intel Xeon)."]}